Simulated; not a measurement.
{"formula": "C17H22O5S", "space_group": "P1", "property": "orbital make-up of the electronic states", "method": {"name": "r²SCAN+rVV10, with Löwdin's projections of the states", "program": "our DFT code", "known_error": "In our tests on 61 crystals, our DFT code and VASP agreed within 0.05 eV on a centre and 1 point on a share nine times in ten, but another choice of orbitals often changes a share by 10 to 60% of itself, and typically moves a centre by 0.1 eV, or by 0.3 for an early metal's d and 0.7 for a metal's p."}, "notes": ["Our DFT code projects the states on free atoms' orbitals, made orthogonal by Löwdin's method, and our own script averages over energy, so counts and shares are approximate.", "A shell's centre is the mean energy of the middle 80% of its filled states, over all its element's atoms, and its marks are the means around their 10% and 90% points. Its count includes its share of the bonds, so a formally empty shell has one too.", "What a shell has below the lowest energy that is counted, as in the 2s bands of N, O and F, is left out, so its count can be short.", "Energies are from the valence-band top, and states are counted down to −12 eV. A shell may have gaps between its marks, so its centre is a mean and needn't be a level. Weight in a distant band can pull a mark far out, and the centre too.", "The shares of the highest filled and the lowest empty state are means over any states that are degenerate with them. Those within 0.3 eV can differ, since a flatter band nearby can outweigh that state.", "The rest of the states lies in shells that aren't named, such as most elements' outer s, or in no orbital, as between the atoms.", "The remaining notes are on the crystal's structure and ground state.", "In a crystal of molecules, the gap in r²SCAN+rVV10 was typically 35 to 45% narrower than by G₀W₀ in our tests."], "structure": {"cell": {"a": 7.468, "b": 8.1, "c": 8.344, "alpha": 110.19, "beta": 100.9, "gamma": 115.61}, "sites": [["C", "1a", 0, 0, 0], ["C", "1a", -0.0017, 0.0728, 0.1761], ["C", "1a", 0.0566, 0.6261, 0.4395], ["C", "1a", 0.1102, 0.6673, 0.1113], ["C", "1a", 0.1949, 0.9852, 0.7859], ["C", "1a", 0.1962, 0.0615, 0.9778], ["C", "1a", 0.1953, 0.2033, 0.3352], ["C", "1a", 0.2216, 0.5836, 0.2036], ["C", "1a", 0.2632, 0.6686, 0.4091], ["C", "1a", 0.3711, 0.3788, 0.663], ["C", "1a", 0.3892, 0.1946, 0.1349], ["C", "1a", 0.3898, 0.2642, 0.3133], ["C", "1a", 0.6284, 0.9535, 0.5803], ["C", "1a", 0.6174, 0.9021, 0.0518], ["C", "1a", 0.7812, 0.1833, 0.6615], ["C", "1a", 0.9064, 0.6232, 0.1427], ["C", "1a", 0.9362, 0.7019, 0.3443], ["H", "1a", 0.0332, 0.873, 0.4122], ["H", "1a", 0.0736, 0.6024, 0.9628], ["H", "1a", 0.0856, 1.0028, 0.696], ["H", "1a", 0.1206, 0.4128, 0.1354], ["H", "1a", 0.2173, 0.8377, 0.1768], ["H", "1a", 0.3332, 0.6001, 0.4694], ["H", "1a", 0.3577, 0.0712, 0.792], ["H", "1a", 0.3246, 0.4045, 0.781], ["H", "1a", 0.3751, 0.623, 0.1885], ["H", "1a", 0.4466, 0.2893, 0.6592], ["H", "1a", 0.4859, 0.5289, 0.6761], ["H", "1a", 0.5418, 0.2478, 0.1191], ["H", "1a", 0.5425, 0.3695, 0.434], ["H", "1a", 0.494, 0.8977, 0.1043], ["H", "1a", 0.585, 0.7454, 0.9777], ["H", "1a", 0.6182, 0.9684, 0.9574], ["H", "1a", 0.7219, 0.2734, 0.7365], ["H", "1a", 0.8022, 0.2168, 0.5478], ["H", "1a", 0.7804, 0.654, 0.3548], ["H", "1a", 0.8505, 0.8956, 0.8766], ["H", "1a", 0.938, 0.2293, 0.7534], ["H", "1a", 0.9535, 0.4552, 0.3758], ["O", "1a", 0.1761, 0.2636, 0.501], ["O", "1a", 0.4196, 0.8932, 0.5052], ["O", "1a", 0.6829, 0.8322, 0.5785], ["O", "1a", 0.7295, 0.5289, 0.0163], ["O", "1a", 0.8174, 0.0311, 0.2109], ["S", "1a", 0.0923, 0.7058, 0.6823]], "relaxed_in": "r²SCAN+rVV10", "starting_structure": "a measured one from the Crystallography Open Database"}, "values": {"filled_shells": {"C 2p": {"electrons_per_atom": 2.7, "centre_eV": -5.44, "lower_mark_eV": -9.1, "upper_mark_eV": -2.1}, "H 1s": {"electrons_per_atom": 0.7, "centre_eV": -5.58, "lower_mark_eV": -9.6, "upper_mark_eV": -3.0}, "O 2p": {"electrons_per_atom": 4.4, "centre_eV": -4.51, "lower_mark_eV": -8.2, "upper_mark_eV": -1.2}, "S 3p": {"electrons_per_atom": 4.1, "centre_eV": -2.13, "lower_mark_eV": -6.3, "upper_mark_eV": -0.3}}, "shares_within_0.3_eV_of_the_valence_band_top_percent": {"S 3p": 40, "C 2p": 36, "O 2p": 18, "H 1s": 5, "the rest": 2}, "shares_within_0.3_eV_of_the_conduction_band_bottom_percent": {"C 2p": 55, "O 2p": 27, "H 1s": 9, "S 3p": 2, "the rest": 8}, "shares_of_the_highest_filled_state_percent": {"C 2p": 59, "O 2p": 29, "S 3p": 6, "H 1s": 5, "the rest": 2}, "shares_of_the_lowest_empty_state_percent": {"C 2p": 53, "O 2p": 26, "H 1s": 10, "S 3p": 3, "the rest": 8}}, "ground_state": {"method": "r²SCAN+rVV10", "program": "our DFT code", "energy_above_hull_meV_per_atom": 178, "magnetic_order": "none"}, "run_times": {"this_property": ["Our DFT code, r²SCAN+rVV10 single point with density of states (45 atoms, 4×4×4 k-mesh, 648-point k-mesh for the density of states): 2.9 min on 16 vCPUs (AMD EPYC)."]}}